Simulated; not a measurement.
{"material": "amorphous SiO₂/largely crystalline HfO₂ with an oxide layer of 50% Al and 50% In", "family": "dipole layers between amorphous silica and largely crystalline hafnia", "design": {"dopant": "Al", "codopant": "In", "share": 50}, "added_cations_1e14_per_cm2": {"Al": 3.63, "In": 3.63}, "method": "Learned potentials made this structure. NEP89 quenched the two films, and PET-MAD relaxed them, and then, with every mass set to 25 u, melted the middle of the stack at 5000 K, held it at 3200 K for 4.5 ps, cooled it to 1400 K in 9 ps and then to 100 K, and relaxed it. r²SCAN at 500 eV (PAW, Γ point, dipole correction) then relaxed it for up to 12 steps, towards 0.12 eV/Å. Atoms tagged 0 stayed where the potentials put them, and those tagged 2 moved as one body. The undoped stacks' and crystalline oxides' values were calculated beforehand in the DFT code, with the same PAW files. A threshold shift is the vacuum step of a blank, which is the same stack with a layer of HfO₂, less this stack's.", "check_against_measurements": "This method missed its check: for six elements, differences between mean shifts were 0.32 V off, where 0.25 was allowed and predicting no change gives 0.44. That supports a large change's direction, and not its size. The other quantities are unchecked. Measured with Al alone, in other stacks: +40 mV for each 10¹⁴/cm² (Suarez-Segovia et al., IEEE Electron Device Letters), and +0.12 V for 0.56 nm of its oxide (Zheng et al., IEEE Transactions on Electron Devices, 2022). No measured shift was compared for In.", "limits": "There is no silicon channel, gate metal or fixed charge, and the layer was put at the interface by hand. The potentials have no explicit long-range electrostatics. PET-MAD's energies favour large dipoles more than r²SCAN's do, so it probably exaggerates differences between layers. The slab's free faces can set its gap. The melt's height is fixed by an assumed volume for each oxide, which the added thickness mostly repeats.", "note": "This is one small glass. Its step scatters from glass to glass by 0.6 to 1.2 V, depending on the layer, so only the mean of many is a prediction. A state's shares are as the DFT code divides it among the atoms, and another division would give other shares.", "zero_of_the_shifts": "The blank only adds HfO₂ to HfO₂, which should shift nothing, yet its vacuum step lies 0.26 ± 0.05 V from that of the stack with no layer, for an unknown cause. So the zero of these shifts is unsure by about that much, and those from the blank were mostly more negative than the measured ones.", "threshold_shift_of_all_cells_V": {"mean": 0.037, "standard_error": 0.075, "cells": 128, "mean_from_the_stack_with_no_layer": 0.302}, "r2SCAN": {"vacuum_step_hafnia_less_silica_eV": -2.542, "slab_gap_eV": 3.558, "highest_filled_state_shares": {"O": 0.95, "Si": 0.04, "Hf": 0.0, "Al": 0.0, "In": 0.01}, "lowest_empty_state_shares": {"O": 0.52, "Si": 0.01, "Hf": 0.13, "Al": 0.03, "In": 0.31}, "threshold_shift_V": 1.794, "largest_force_left_eV_per_angstrom": 0.086, "dopants": {"Al": {"effective_coordination_number": 4.64, "oxygen_bond_angstrom": 1.83, "share_of_its_oxygens_on_Si": 0.07, "share_of_its_oxygens_on_Hf": 0.8}, "In": {"effective_coordination_number": 4.38, "oxygen_bond_angstrom": 2.096, "share_of_its_oxygens_on_Si": 0.31, "share_of_its_oxygens_on_Hf": 0.69}}, "Si_O_Si_bridges": 43, "oxygens_on_one_Si": 10, "O_O_bonds": 0}, "structure_from_the_learned_potentials": {"cell_angstrom": [10.5, 10.5, 29.0], "elements": "O Si Si O Si Si O O O O O O O O Si Si O Si O O Si O Si O O O O O O O O O Si Si Si Si O Si O O O O O O O O O Si Si Si O O Si O Si Si Si O O Si O Si O O O O O O O O Si O O O O Hf O Hf Hf O O Hf O O Hf O O O O O O O O O Hf O O O O Hf Hf O Hf Hf Hf O O Hf O Hf O O Hf Hf Hf O Hf O Hf Hf O Hf O O O O O O O O O O O O Hf O O Hf O O Hf Hf O O O O Al Al O O O O O O O In In In Al O In O O Al", "tags": "00111101010010011110101010000111100000111001111110000100010111100000100121211221211121122222111212121221122221222221121211111112212111122221121211111111111111111111", "positions_angstrom": [[3.792, 8.636, 7.842], [7.759, 6.128, 6.109], [9.838, 1.114, 9.6], [5.669, 9.336, 12.457], [0.056, 8.719, 9.135], [2.151, 9.542, 11.288], [2.529, 9.743, 5.913], [4.14, 5.215, 10.087], [0.84, 8.974, 7.716], [9.691, 7.346, 9.19], [9.82, 1.981, 8.245], [0.315, 0.647, 6.225], [1.098, 8.738, 10.367], [5.934, 2.507, 5.819], [5.158, 8.145, 8.583], [6.027, 0.402, 12.214], [1.323, 4.884, 17.505], [3.159, 1.224, 9.251], [2.029, 2.434, 12.603], [5.305, 6.587, 8.201], [8.494, 1.916, 12.159], [7.894, 6.068, 7.72], [5.03, 5.31, 11.484], [7.062, 10.428, 5.773], [5.987, 0.754, 10.625], [6.581, 5.103, 5.661], [7.075, 1.338, 7.971], [5.059, 8.904, 5.536], [7.426, 7.683, 5.7], [5.221, 8.353, 10.146], [3.209, 8.456, 11.841], [4.727, 4.137, 12.515], [7.471, 4.14, 10.601], [0.003, 4.905, 6.248], [1.467, 10.311, 6.998], [2.9, 5.617, 6.042], [6.392, 8.9, 7.841], [5.436, 4.038, 6.126], [0.658, 4.0, 11.418], [4.935, 6.736, 12.275], [6.55, 3.114, 9.744], [0.161, 3.307, 6.095], [8.515, 2.015, 5.922], [6.563, 5.402, 10.962], [1.568, 10.218, 12.61], [0.666, 1.454, 10.451], [2.798, 2.655, 9.98], [9.765, 1.859, 16.406], [6.091, 1.643, 9.242], [7.073, 1.446, 6.352], [10.377, 5.223, 7.847], [4.625, 1.343, 8.55], [3.629, 8.592, 6.206], [8.745, 4.799, 9.841], [6.535, 8.962, 6.202], [9.963, 1.967, 6.625], [4.356, 5.309, 8.466], [9.771, 2.02, 13.096], [9.2, 5.596, 5.527], [1.562, 2.69, 11.051], [3.084, 0.067, 10.391], [4.776, 8.219, 11.688], [9.626, 10.04, 9.304], [1.372, 5.433, 5.574], [4.016, 4.548, 5.455], [2.956, 5.472, 7.668], [5.168, 4.098, 7.742], [2.117, 0.875, 8.072], [7.488, 0.81, 12.781], [3.246, 7.139, 5.634], [9.157, 5.873, 8.7], [5.014, 1.203, 13.243], [4.247, 7.447, 23.545], [0.569, 2.448, 15.61], [0.749, 10.261, 23.5], [2.289, 5.3, 19.323], [3.349, 2.481, 14.891], [0.749, 3.641, 22.01], [4.249, 8.893, 22.023], [8.287, 3.346, 19.875], [6.001, 5.056, 21.528], [5.365, 10.427, 16.016], [6.089, 7.191, 18.009], [0.727, 0.783, 19.272], [4.248, 3.64, 22.012], [9.704, 8.376, 17.73], [5.524, 1.861, 16.434], [6.001, 10.306, 21.538], [0.748, 5.007, 23.485], [7.746, 10.26, 23.499], [7.751, 5.008, 23.485], [2.499, 5.055, 21.529], [3.657, 3.705, 19.747], [8.203, 5.911, 19.342], [2.457, 1.825, 19.662], [7.746, 2.203, 23.541], [4.476, 1.298, 19.461], [7.746, 7.448, 23.544], [9.693, 2.437, 17.968], [5.998, 6.303, 23.115], [9.684, 4.485, 18.814], [4.247, 2.201, 23.543], [0.749, 8.895, 22.025], [0.795, 9.611, 18.149], [0.393, 3.63, 13.383], [2.499, 2.526, 21.728], [9.499, 7.78, 21.733], [7.748, 8.894, 22.024], [9.497, 10.307, 21.543], [6.199, 5.977, 19.517], [5.998, 7.78, 21.732], [2.498, 10.307, 21.541], [9.498, 6.302, 23.115], [9.497, 1.059, 23.124], [2.498, 6.302, 23.115], [4.039, 4.343, 16.756], [9.045, 1.492, 19.712], [0.748, 2.203, 23.54], [9.348, 7.595, 19.539], [5.998, 1.056, 23.122], [0.367, 6.075, 19.484], [2.228, 3.552, 16.162], [1.336, 7.645, 15.775], [4.561, 8.989, 19.944], [2.73, 2.257, 17.745], [4.254, 7.586, 16.41], [7.762, 8.627, 20.006], [9.498, 2.528, 21.729], [4.252, 10.259, 23.497], [6.065, 4.377, 18.45], [4.25, 5.006, 23.485], [9.208, 7.304, 15.058], [2.64, 9.046, 17.741], [0.559, 8.743, 19.9], [0.09, 6.086, 15.683], [9.499, 5.055, 21.528], [5.997, 2.527, 21.729], [7.747, 3.642, 22.01], [2.499, 7.781, 21.733], [3.844, 6.512, 19.088], [4.821, 2.859, 18.029], [2.498, 1.058, 23.123], [7.015, 9.753, 15.37], [0.748, 7.447, 23.544], [9.99, 0.225, 16.619], [7.837, 3.414, 12.028], [2.818, 8.469, 15.993], [8.264, 4.176, 15.513], [8.652, 1.538, 10.589], [9.466, 4.731, 14.334], [6.526, 4.561, 15.264], [7.348, 0.737, 19.345], [1.504, 4.84, 14.715], [5.381, 9.786, 17.833], [8.431, 2.433, 15.718], [5.42, 5.892, 16.466], [5.192, 3.17, 14.241], [8.79, 9.053, 15.89], [4.392, 8.203, 18.303], [3.507, 9.915, 15.187], [2.884, 0.829, 13.674], [0.916, 3.476, 19.89], [9.15, 4.996, 16.898], [5.707, 10.399, 19.591]]}, "structure_after_r2SCAN": {"cell_angstrom": [10.5, 10.5, 29.0], "elements": "O Si Si O Si Si O O O O O O O O Si Si O Si O O Si O Si O O O O O O O O O Si Si Si Si O Si O O O O O O O O O Si Si Si O O Si O Si Si Si O O Si O Si O O O O O O O O Si O O O O Hf O Hf Hf O O Hf O O Hf O O O O O O O O O Hf O O O O Hf Hf O Hf Hf Hf O O Hf O Hf O O Hf Hf Hf O Hf O Hf Hf O Hf O O O O O O O O O O O O Hf O O Hf O O Hf Hf O O O O Al Al O O O O O O O In In In Al O In O O Al", "tags": "00111101010010011110101010000111100000111001111110000100010111100000100121211221211121122222111212121221122221222221121211111112212111122221121211111111111111111111", "positions_angstrom": [[3.792, 8.636, 7.842], [7.759, 6.128, 6.109], [9.837, 1.122, 9.587], [5.738, 9.354, 12.434], [0.075, 8.715, 9.14], [2.137, 9.615, 11.286], [2.529, 9.743, 5.913], [4.099, 5.258, 10.076], [0.84, 8.974, 7.716], [9.707, 7.344, 9.203], [9.82, 1.981, 8.245], [0.315, 0.647, 6.225], [1.158, 8.744, 10.344], [5.934, 2.507, 5.819], [5.158, 8.145, 8.583], [6.113, 0.417, 12.201], [1.373, 5.226, 17.079], [3.159, 1.26, 9.219], [2.026, 2.673, 12.371], [5.305, 6.587, 8.201], [8.506, 1.985, 12.086], [7.894, 6.068, 7.72], [5.002, 5.373, 11.447], [7.062, 10.428, 5.773], [6.014, 0.778, 10.621], [6.581, 5.103, 5.661], [7.075, 1.338, 7.971], [5.059, 8.904, 5.536], [7.426, 7.683, 5.7], [5.165, 8.379, 10.144], [3.224, 8.6, 11.928], [4.718, 4.162, 12.431], [7.413, 4.18, 10.57], [0.003, 4.905, 6.248], [1.467, 10.311, 6.998], [2.9, 5.617, 6.042], [6.392, 8.9, 7.841], [5.436, 4.038, 6.126], [0.626, 4.15, 11.087], [4.885, 6.78, 12.267], [6.499, 3.147, 9.724], [0.161, 3.307, 6.095], [8.515, 2.015, 5.922], [6.534, 5.466, 10.923], [1.479, 10.328, 12.554], [0.677, 1.508, 10.389], [2.784, 2.747, 9.792], [9.728, 2.162, 15.924], [6.09, 1.658, 9.23], [7.073, 1.446, 6.352], [10.377, 5.223, 7.847], [4.625, 1.343, 8.55], [3.629, 8.592, 6.206], [8.712, 4.807, 9.837], [6.535, 8.962, 6.202], [9.963, 1.967, 6.625], [4.356, 5.309, 8.466], [9.841, 2.195, 12.906], [9.2, 5.596, 5.527], [1.533, 2.831, 10.822], [3.084, 0.174, 10.433], [4.771, 8.277, 11.697], [9.647, 10.037, 9.348], [1.372, 5.433, 5.574], [4.016, 4.548, 5.455], [2.956, 5.472, 7.668], [5.168, 4.098, 7.742], [2.117, 0.875, 8.072], [7.605, 0.798, 12.718], [3.246, 7.139, 5.634], [9.157, 5.873, 8.7], [5.134, 1.249, 13.247], [4.14, 7.691, 23.074], [0.546, 2.823, 15.214], [0.642, 10.506, 23.029], [2.254, 5.634, 18.893], [3.355, 2.656, 14.636], [0.642, 3.886, 21.539], [4.142, 9.137, 21.552], [8.185, 3.55, 19.394], [5.894, 5.301, 21.058], [5.326, 10.854, 15.577], [5.996, 7.622, 17.562], [0.639, 1.009, 18.738], [4.141, 3.885, 21.542], [9.488, 8.689, 17.304], [5.616, 2.27, 16.146], [5.893, 10.551, 21.068], [0.641, 5.251, 23.014], [7.639, 10.505, 23.029], [7.644, 5.252, 23.014], [2.392, 5.3, 21.058], [3.549, 4.008, 19.322], [8.163, 6.136, 18.834], [2.355, 2.082, 19.159], [7.639, 2.447, 23.07], [4.422, 1.64, 19.069], [7.639, 7.692, 23.073], [9.603, 2.702, 17.492], [5.89, 6.547, 22.644], [9.604, 4.712, 18.381], [4.139, 2.445, 23.072], [0.642, 9.139, 21.555], [0.7, 9.811, 17.606], [0.368, 3.899, 13.066], [2.392, 2.771, 21.257], [9.392, 8.024, 21.263], [7.641, 9.138, 21.553], [9.39, 10.551, 21.073], [6.26, 6.674, 19.21], [5.89, 8.024, 21.262], [2.39, 10.552, 21.07], [9.39, 6.546, 22.644], [9.39, 1.304, 22.654], [2.391, 6.547, 22.644], [4.082, 4.619, 16.28], [9.005, 1.72, 19.236], [0.641, 2.448, 23.069], [9.324, 7.806, 19.066], [5.89, 1.3, 22.651], [0.28, 6.318, 19.049], [2.244, 3.884, 15.747], [1.13, 8.17, 15.666], [4.518, 9.257, 19.501], [2.705, 2.618, 17.332], [4.05, 7.761, 16.046], [7.536, 8.523, 19.571], [9.39, 2.772, 21.259], [4.145, 10.503, 23.026], [5.899, 4.937, 18.16], [4.142, 5.251, 23.015], [9.251, 7.618, 14.515], [2.613, 9.426, 17.391], [0.476, 8.997, 19.414], [0.078, 6.428, 15.266], [9.392, 5.3, 21.057], [5.889, 2.772, 21.258], [7.64, 3.886, 21.54], [2.392, 8.025, 21.262], [3.714, 6.894, 18.686], [4.833, 3.323, 17.732], [2.391, 1.302, 22.652], [6.944, 10.012, 15.105], [0.641, 7.692, 23.073], [9.964, 0.526, 16.081], [7.745, 3.436, 12.004], [2.741, 8.795, 15.65], [8.272, 4.524, 15.083], [8.636, 1.608, 10.521], [9.459, 5.062, 13.902], [6.568, 4.947, 14.951], [7.333, 0.868, 18.948], [1.499, 5.207, 14.316], [5.221, 10.157, 17.381], [8.404, 2.772, 15.238], [5.417, 6.216, 16.145], [5.273, 3.375, 14.198], [8.78, 9.349, 15.35], [4.274, 8.537, 17.842], [3.481, 10.185, 14.877], [2.866, 1.073, 13.388], [0.787, 3.691, 19.439], [9.198, 5.319, 16.451], [5.58, 10.714, 19.113]]}, "run_times": ["melt and quench of 2 cells with the learned potential PET-MAD, 64 runs (164 atoms): 1,983 to 5,738 s each on 4 vCPUs (AMD EPYC, Intel Xeon).", "r²SCAN relaxation, 128 runs (164 atoms): 97 to 1,461 s each on 16 vCPUs (AMD EPYC, Intel Xeon).", "HSE06 single point, 4 runs (164 atoms): 412 to 609 s each on 16 vCPUs (AMD EPYC)."]}